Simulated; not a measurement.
{"formula": "CsMnIn2Cl5", "space_group": "I4/mcm", "property": "orbital make-up of the electronic states", "method": {"name": "r²SCAN+U+rVV10 (U = 1.7 eV on Mn), with Löwdin's projections of the states", "program": "our DFT code", "known_error": "In our tests on eleven compounds of Cr to Ni, VASP's U, which acts on other orbitals than our DFT code's, gave the d states 1 to 9 points more of the valence edge, in one made the lowest empty state another band's, and moved the d states' centre up by up to 0.4 eV and the anion's p down by up to 0.6 in the five where those were compared, while another choice of orbitals often changes a share by 10 to 60% of itself."}, "notes": ["Our DFT code projects the states on free atoms' orbitals, made orthogonal by Löwdin's method, and our own script averages over energy, so counts and shares are approximate.", "A shell's centre is the mean energy of the middle 80% of its filled states, over all its element's atoms, and its marks are the means around their 10% and 90% points. Its count includes its share of the bonds, so a formally empty shell has one too.", "Energies are from the valence-band top, and states are counted down to −12 eV, or −17 for Cs 5p, In 5s, In 5p and Cl 3p. A shell may have gaps between its marks, so its centre is a mean and needn't be a level. Weight in a distant band can pull a mark far out, and the centre too.", "The U lowers the filled states of the shell that it acts on and raises the empty ones, so these figures depend on its size.", "The shares of the highest filled and the lowest empty state are means over any states that are degenerate with them. Those within 0.3 eV can differ, since a flatter band nearby can outweigh that state.", "The rest of the states lies in shells that aren't named, such as most elements' outer s, or in no orbital, as between the atoms. Most metals' empty p shells aren't projected on, so their neighbours' counts and shares take in part of that weight.", "The empty d shell of Cs isn't projected on, so the other atoms' shares take in part of that weight.", "These states are calculated without spin–orbit coupling, which would split Cs 5p and In 5p.", "The remaining notes are on the crystal's structure and ground state.", "In our tests on five chlorides and bromides, the gap in r²SCAN with a U was up to 1.5 eV too narrow.", "r²SCAN+U+rVV10 can choose the wrong magnetic order, or give one to a crystal that really has none."], "structure": {"cell": {"a": 8.435, "c": 14.776}, "sites": [["Cs", "4a", 0, 0, 0.25], ["Mn", "4b", 0, 0.5, 0.25], ["In", "8h", 0.1647, 0.6647, 0], ["Cl", "4c", 0, 0, 0], ["Cl", "16l", 0.1548, 0.6548, 0.3499]], "relaxed_in": "r²SCAN+U+rVV10 (U = 1.7 eV on Mn)", "starting_structure": "a calculated one from the Alexandria database"}, "values": {"filled_shells": {"Cs 5p": {"electrons_per_atom": 6.0, "centre_eV": -7.33, "lower_mark_eV": -7.4, "upper_mark_eV": -6.7}, "Mn 3d": {"electrons_per_atom": 5.2, "centre_eV": -3.65, "lower_mark_eV": -5.0, "upper_mark_eV": -1.7}, "In 5s": {"electrons_per_atom": 1.9, "centre_eV": -2.18, "lower_mark_eV": -5.0, "upper_mark_eV": -0.3}, "In 5p": {"electrons_per_atom": 0.8, "centre_eV": null, "lower_mark_eV": null, "upper_mark_eV": -1.5}, "Cl 3p": {"electrons_per_atom": 5.6, "centre_eV": -2.86, "lower_mark_eV": -4.7, "upper_mark_eV": -1.5}}, "shares_within_0.3_eV_of_the_valence_band_top_percent": {"In 5s": 51, "Cl 3p": 43, "In 5p": 3, "Mn 3d": 1, "the rest": 2}, "shares_within_0.3_eV_of_the_conduction_band_bottom_percent": {"In 5p": 58, "Mn 3d": 16, "Cl 3p": 7, "In 5s": 3, "the rest": 16}, "shares_of_the_highest_filled_state_percent": {"In 5s": 54, "Cl 3p": 43, "Mn 3d": 2, "In 5p": 1, "the rest": 1}, "shares_of_the_lowest_empty_state_percent": {"In 5p": 59, "Mn 3d": 9, "Cl 3p": 7, "In 5s": 2, "the rest": 23}}, "ground_state": {"method": "r²SCAN+U+rVV10", "program": "our DFT code", "energy_above_hull_meV_per_atom": 53, "magnetic_order": "antiferromagnetic"}, "notes_on_the_results": {"notes": ["Part of In 5p lies far down, among the s bands, which pull its lower mark down to −15.1 eV, and can pull its centre too, which comes out at −5.22 eV, so neither is given as a value.", "The highest energy at which Cs 5p holds most of the states is −7.16 eV, and the next band begins 1.85 eV above that."]}, "run_times": {"this_property": ["Our DFT code, r²SCAN+U+rVV10 single point with density of states (18 atoms, 4×4×4 k-mesh, 8×8×8 k-mesh for the density of states, spin-polarised): 2.7 min on 16 vCPUs (Intel Xeon)."]}}